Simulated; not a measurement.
{"formula": "SrSnOTe", "space_group": "Pbcm", "property": "electric field gradients and quadrupole couplings", "method": {"name": "r²SCAN+rVV10", "program": "dft", "known_error": "In our tests on 74 crystals, 83 quadrupole couplings of various elements lay typically 10% from the measured ones, and within 25% four times in five, though small ones can be far off."}, "notes": ["The gradients are for atoms at rest. Vzz is the tensor's principal value of largest size. A coupling is the size of eQVzz/h, for the isotope's tabulated quadrupole moment Q (Stone, IAEA, INDC(NDS)-0833, 2021).", "Spin–orbit coupling is left out, which can move the gradients at and beside Sn and Te. In our tests it moved some heavy elements' by next to nothing, and Bi's in Bi₂Se₃ by over half.", "The remaining notes are on the crystal's structure and ground state.", "The gap in r²SCAN+rVV10 is typically 20 to 30% too narrow, by our tests.", "With spin–orbit coupling a gap in r²SCAN+rVV10 is usually too narrow, so it needn't be nearer the real one than the gap without."], "structure": {"cell": {"a": 8.793, "b": 8.206, "c": 6.114}, "sites": [["Sr", "4d", 0.1911, 0.0472, 0.25], ["Sn", "4d", 0.4364, 0.387, 0.25], ["O", "4c", 0.3328, 0.25, 0], ["Te", "4d", 0.1807, 0.6041, 0.25]], "relaxed_in": "r²SCAN+rVV10", "starting_structure": "a calculated one from the Open Quantum Materials Database"}, "values": {"sites": {"Sr": {"Vzz_1e21_V_per_m2": 7.17, "asymmetry": 0.23, "isotope": "87Sr", "quadrupole_coupling_size_MHz": 52.9, "highest_NQR_line_MHz": 8.77}, "Sn": {"Vzz_1e21_V_per_m2": -22.2, "asymmetry": 0.04}, "O": {"Vzz_1e21_V_per_m2": 6.66, "asymmetry": 0.32, "Vzz_axis": "at 26° to its shortest bond (to Sn)", "isotope": "17O", "quadrupole_coupling_size_MHz": 4.12, "highest_NQR_line_MHz": 1.21}, "Te": {"Vzz_1e21_V_per_m2": 25.9, "asymmetry": 0.35}}}, "ground_state": {"method": "r²SCAN+rVV10", "program": "dft", "energy_above_hull_meV_per_atom": 131, "magnetic_order": "none"}, "notes_on_the_results": {"notes": ["By Löwdin's projections, O's p orbital along the axis of Vzz holds 1.54 electrons, and the two across it 1.74 each on average. These counts move charge from anions to cations, so they compare only between sites with like neighbours, and to about 0.03 electron. In our tests such counts followed large changes of a gradient, but not always those of about 10%."]}, "run_times": {"this_property": ["r²SCAN+rVV10 single point with electric field gradients (16 atoms, 90 k-points): 8 s on 16 vCPUs (AMD EPYC).", "r²SCAN+rVV10 single point (16 atoms, 90 k-points): 10 s on 16 vCPUs (AMD EPYC).", "Together these used 4.8 vCPU-minutes."]}}